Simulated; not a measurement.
{"series": "Ir*, on the clean faces of conductors", "what_changes": "the face", "about": "These values are gathered from the members' own records, and the series may have further members that aren't given here. A pair of members is compared in the methods that have both. The methods disagree on it if two put it in opposite orders, each by more than any stated margin, and it's otherwise too close to tell if one is within that margin. Signs are counted likewise. A percentage is null where the mean size is within the margin. Agreement between methods doesn't show that they're right.", "quantities": [{"quantity": "the energy of Ir(solid) → Ir*, in eV", "methods_and_checks": ["Plane-wave PAW DFT. rev-vdW-DF2 made the structures and vibrations, from starts that learned potentials proposed, and r²SCAN+rVV10, optB88-vdW and RPBE are single points on those structures. optB88-vdW is close kin to rev-vdW-DF2, so their agreement shows little, and RPBE has no dispersion, so it binds large fragments too weakly. A star marks what is adsorbed. Each fragment is alone in its cell on a clean face, where a film that grows is crowded and rough. Energies are electronic, with no zero-point energy unless they say so. Against 9 binding energies of H, O and small molecules on Ru, Rh and Ir, derived from measurements, the mean absolute error was 0.33 eV (29% of the mean size) in rev-vdW-DF2, 0.49 (43%) in r²SCAN+rVV10, 0.33 (29%) in optB88-vdW and 0.29 (25%) in RPBE. In rev-vdW-DF2, all of them were too strong. RPBE's error is mostly that of NH₃ and two alkanes, which it binds too weakly or not at all. In rev-vdW-DF2, 7 differences between them of over 0.2 eV (0.61 on average) were 25% off, and 100% had the right sign. So rev-vdW-DF2 missed our pass mark (0.2 eV and 25%, with differences under 50% off and 85% right in sign). Trends between faces are barely tested. No measured case had a halogen, a precursor or a large ligand, or was on Mo or a compound."], "members": [{"member": "Ir(100)", "rev-vdW-DF2": 0.85, "r²SCAN+rVV10": 0.91, "optB88-vdW": 0.74, "RPBE": 0.7}, {"member": "Ir(111)", "rev-vdW-DF2": 1.83, "r²SCAN+rVV10": 1.93, "optB88-vdW": 1.73, "RPBE": 1.72}, {"member": "Ir(211)", "rev-vdW-DF2": 0.52, "r²SCAN+rVV10": 0.51, "optB88-vdW": 0.49, "RPBE": 0.47}, {"member": "IrAl(110)", "rev-vdW-DF2": 1.71, "r²SCAN+rVV10": 1.82, "optB88-vdW": 1.55, "RPBE": 1.53}, {"member": "IrSi(011)", "rev-vdW-DF2": 1.2, "r²SCAN+rVV10": 1.33, "optB88-vdW": 1.1, "RPBE": 1.08}], "agreement": {"margin": 0.05, "all methods but RPBE": {"on_each_member's_sign": {"agree": 5, "disagree": 0}, "on_each_pair's_order": {"agree": 10, "disagree": 0}}, "all methods": {"on_each_member's_sign": {"agree": 5, "disagree": 0}, "on_each_pair's_order": {"agree": 10, "disagree": 0}}, "r²SCAN+rVV10 against rev-vdW-DF2": {"on_each_member's_sign": {"agree": 5, "disagree": 0}, "on_each_pair's_order": {"agree": 10, "disagree": 0}, "mean_difference": 0.078, "mean_absolute_difference_as_percent_of_the_mean_size": 6.7, "mean_absolute_difference_in_changes_between_members_as_percent_of_their_mean_size": 9.5}, "optB88-vdW against rev-vdW-DF2": {"on_each_member's_sign": {"agree": 5, "disagree": 0}, "on_each_pair's_order": {"agree": 10, "disagree": 0}, "mean_difference": -0.1, "mean_absolute_difference_as_percent_of_the_mean_size": 8.2, "mean_absolute_difference_in_changes_between_members_as_percent_of_their_mean_size": 7.8}, "RPBE against rev-vdW-DF2": {"on_each_member's_sign": {"agree": 5, "disagree": 0}, "on_each_pair's_order": {"agree": 10, "disagree": 0}, "mean_difference": -0.122, "mean_absolute_difference_as_percent_of_the_mean_size": 10.0, "mean_absolute_difference_in_changes_between_members_as_percent_of_their_mean_size": 8.6}}}]}